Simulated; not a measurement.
{"formula": "Ba2SrTeO6", "space_group": "R-3", "property": "lattice thermal conductivity", "of": {"temperature_K": 600}, "method": {"name": "the phonons' Boltzmann equation with three-phonon, four-phonon and isotope scattering, and wave-like tunnelling between branches, on forces from r²SCAN", "program": "The DFT code, phono3py 4.13 and FourPhonon 1.3, with our own scripts for the force constants", "known_error": "In our tests near 300 K, some in PBEsol, crystals that were too anharmonic for this method or had imaginary modes came out at 0.3 to 4 times the measured value."}, "notes": ["The crystal is taken as perfectly ordered, and any mixing of its elements on one kind of site, as in a solid solution, would usually lower the conductivity, and greatly if their masses differ widely.", "Wavevectors q are in the reciprocal axes of the conventional cell.", "The values leave out spin–orbit coupling.", "The remaining notes are on the crystal's structure and ground state.", "The gap in r²SCAN is typically 20 to 30% too narrow, by our tests."], "caution": "Some of these results are doubtful; see the notes after them.", "values": {"conductivity_W_per_m_K": null}, "structure": {"cell": {"a": 6.113, "c": 14.745}, "sites": [["Ba", "6c", 0, 0, 0.2516], ["Sr", "3a", 0, 0, 0], ["Te", "3b", 0, 0, 0.5], ["O", "18f", 0.0399, 0.4721, 0.2422]], "relaxed_in": "r²SCAN", "starting_structure": "a calculated one from the Materials Project"}, "ground_state": {"method": "r²SCAN", "program": "dft", "energy_above_hull_meV_per_atom": 0, "magnetic_order": "none"}, "notes_on_the_results": {"notes": ["The conductivity isn't settled, since at 600 K the calculated widths of its phonons are on average 18.8% of their frequencies, counting none as over 100%, and we trust this perturbation theory only up to 8%. Without four-phonon scattering, whose calculated rates are unsure once they are so high, the mean width would be 6.2%. The fitted force constants give no imaginary phonon.", "The solution itself came to 0.66 W/(m K), as a mean over directions. That and the figures below may be far off, and count as no values. In our tests, crystals that were too anharmonic mostly came out at 0.4 to 0.9 times their measured conductivities, but CuI at 4 times. The force constants were fitted to the forces in 142 randomly displaced supercells, with Born charges found by perturbation theory with r²SCAN.", "By direction, the solution came to 0.67 W/(m K) in the plane of a and b, and 0.64 along c.", "The heat capacity is 2.45 MJ/(m³ K). In displacements as large as classical thermal motion's, the cubic forces are 20% of the harmonic ones. The strongest bonds set that figure, which says little of a loosely held atom. Over all the modes, most of which carry little heat, the phonons' widths are on average 18.8% of their frequencies, and would be 6.2% without four-phonon scattering. Four-phonon collisions make 44% of the scattering of those that carry the heat.", "Half of the heat is carried by phonons below 147 cm⁻¹, and nine tenths below 432, in a spectrum that reaches 726 and whose widest gap runs from 452 to 588. Half is carried by free paths of over 0.55 nm, in modes that hold 8.1% of the heat capacity. Half is carried by phonons that are faster than 1.7 km/s, and half by those that live longer than 0.36 ps. These medians follow whichever modes still carry the heat, so more scattering can raise them.", "By frequency, in steps of 100 cm⁻¹ from zero, the shares of the heat are 26, 42, 10, 4, 13, 1 and 4%, with 1% above 700. By branch, counted from the lowest at each wavevector, the first 6 carry 5, 9, 3, 2, 4 and 2%, and the other 24 together 75%.", "These are the 8 modes with the largest shares of the heat on this mesh of 1,215 wavevectors, each with its number of equivalent wavevectors, its frequency, speed and lifetime, and their joint share: branch 2 at q = (1/9, 0, 0), ×6, 20 cm⁻¹, 3.0 km/s, 0.38 ps, 0.4%; branch 2 at q = (0, 1/9, 3/5), ×6, 41 cm⁻¹, 2.5 km/s, 0.84 ps, 0.4%; branch 2 at q = (1/9, 1/9, 2/5), ×6, 40 cm⁻¹, 2.5 km/s, 0.85 ps, 0.4%; branch 5 at q = (0, 1/9, 3/5), ×6, 79 cm⁻¹, 3.5 km/s, 0.41 ps, 0.3%; branch 15 at q = (0, 2/9, 2/5), ×6, 205 cm⁻¹, 3.3 km/s, 0.45 ps, 0.3%; branch 3 at q = (1/9, 0, 1/5), ×6, 38 cm⁻¹, 4.4 km/s, 0.17 ps, 0.3%; branch 11 at q = (4/9, −1/3, 4/5), ×6, 150 cm⁻¹, 3.1 km/s, 0.48 ps, 0.3%; branch 2 at q = (0, 1/9, 1/5), ×6, 19 cm⁻¹, 2.2 km/s, 0.59 ps, 0.3%. The modes nearest Γ also stand for the longer waves that the mesh misses, so their shares, and those of the lowest frequencies, depend on the mesh. The four-phonon rates are sampled at random, so the lifetime and share of a mode that is scattered mostly that way can be far off.", "It would be 51% higher without four-phonon scattering, the same with one isotope of each element, and the same by relaxation times, which treat every collision as resisting the flow. Tunnelling between modes gives 67% of it, or 0.44 W/(m K), which is left out of the shares of the heat above. In grains of 100 nm, whose walls scatter every phonon, it is 0.66 W/(m K), or 100% as much. Of the heat in those grains, tunnelling aside, half is carried below 147 cm⁻¹ and nine tenths below 432, and the lowest three branches carry 17%. With the bulk crystal's tunnelling, the conductivity within such a grain is 0.67 W/(m K) along a, 0.67 along b and 0.64 along c. Tunnelling isn't calculated again for the mean values without four-phonon scattering, with one isotope of each element and in grains, but is held at 0.44 W/(m K).", "By the fitted force constants, the lowest optical mode at Γ is 36 cm⁻¹, with 91% of its kinetic energy on O; and the lowest mode of the waves that double the cell, at q = (1/2, 0, 1/2), is 52 cm⁻¹, moving the atoms mostly perpendicular to c, with 55% of its kinetic energy on Ba, 34% on O and 11% on Sr. Under 40 cm⁻¹ the fit can be off by tens of cm⁻¹, and can hide a weak instability.", "At 600 K its phonons are strongly damped. Heat then also shifts their frequencies, which is left out, and can change the value by a third or more.", "A separate calculation of its harmonic spectrum, by frozen waves, found no imaginary mode at its own wavevectors."]}, "run_times": {"this_property": ["Drawing of randomly displaced supercells: 2 s on 4 vCPUs (AMD EPYC).", "r²SCAN single point, 124 runs: from 7 s (30 atoms, 4 k-points) to 37 s (40 atoms, 2×2×2 k-mesh) on 4 vCPUs (AMD EPYC), summing to 31 min.", "r²SCAN single point, 22 runs (50 atoms): from 6 s to 14 s (both of those: 2×2×2 k-mesh) on 16 vCPUs (AMD EPYC), summing to 3.8 min.", "r²SCAN DFPT permittivity and Born charges with their ground state (10 atoms, 4×4×4 k-mesh, further k-points of its own for the field's response): 9 s on 16 vCPUs (AMD EPYC).", "phono3py and FourPhonon, phonon Boltzmann transport with three-phonon scattering and randomly sampled four-phonon processes, after a fit of force constants to given forces (10 atoms, 1,215 three-phonon q-points): 5.2 min on 16 vCPUs (AMD EPYC).", "Together these used 4.5 vCPU-hours."]}}